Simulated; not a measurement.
{"formula": "TbPO4", "space_group": "I4_1/amd", "property": "point defect", "of": {"defect": "interstitial O"}, "method": {"name": "DD-RSH-CAM supercell at one k-point, with the atoms held where r²SCAN left them after a search in PBEsol, and corrected for its size", "program": "VASP 6.6.1, with our DFT code for the band gap and the permittivities, and pydefect 0.10.1 for the correction"}, "notes": ["Charges from +2 to −2 were calculated, in a supercell of 72 atoms whose images lie 9.8 Å apart. There, at one mean-value k-point, away from Γ, VASP relaxed 16 defect structures with PBEsol, and then, with r²SCAN, the best at each charge that the defect held. A relaxation stops, often at its first step in the second functional, once it is predicted to gain under 4 meV more in the first or 8 meV in the second, and that gain is counted. One that runs out of steps may have up to 50 meV left. The size correction (after Kumagai and Oba) uses a static permittivity of 8.1 to 9.1 by axis.", "VASP then ran DD-RSH-CAM on five of the defect's structures and on the perfect cell, with the atoms held. Those are the states that were stable in r²SCAN or might become so, and the hybrid hasn't tested any other charge. The valence-band top is the perfect cell's highest level, moved by r²SCAN's step from its k-point to the true top, and the gap of 10.0 eV is DD-RSH-CAM's by our DFT code. The 4f electrons of Tb are held in the core, so any band edge, level or trapping that they would bring is left out. DD-RSH-CAM's share of exact exchange falls from 100% at short range to 32% at long range, which is the inverse of the crystal's electronic permittivity, and is half way between at 0.3 Å.", "A real Tb ion may take a hole itself, and turn tetravalent, so a state or level that has holes on other atoms may not be real.", "Each charge's spin was chosen at a k-point that splits degenerate levels, and in PBEsol unless another came close there, so a higher one may be the true one. Only its likeliest places were calculated, so a lower one may have been missed. Only the nearest neighbours are listed, so longer bonds may be left out.", "In our tests on nine oxides of Zn, Cd or main-group metals, DD-RSH-CAM's gap was always wider than the measured one, by 0.7 eV on average. So this gap may be too wide, and levels may lie nearer one edge or both than is given.", "The remaining notes are on the crystal's structure and ground state.", "Tb is calculated as trivalent, with its 4f electrons held in the core, so their moment and levels are left out. Its PAW file is pslibrary's, regenerated with an added f projector that was set by agreement with VASP.", "Tb's filled 4f level can really lie above the anions' bands, and narrow the gap greatly.", "The gap in r²SCAN is usually too narrow, unless a real 4f level lies inside it."], "caution": "Some of these results are doubtful; see the notes after them.", "values": {"host_band_gap_eV": 10.0, "stable_charges": [1, 0, -2], "further_charges_may_be_stable": true, "transition_levels": [{"charges": "+1/0", "above_valence_band_eV": 2.34, "below_conduction_band_eV": 7.66}, {"charges": "0/-2", "above_valence_band_eV": 5.49, "below_conduction_band_eV": 4.51}]}, "structure": {"origin_choice": 2, "cell": {"a": 6.925, "c": 6.044}, "sites": [["Tb", "4a", 0, 0.75, 0.125], ["P", "4b", 0, 0.25, 0.375], ["O", "16h", 0, 0.0757, 0.2164]], "relaxed_in": "r²SCAN", "starting_structure": "a measured one from the Crystallography Open Database"}, "ground_state": {"method": "r²SCAN", "program": "our DFT code", "energy_above_hull_meV_per_atom": 0, "magnetic_order_without_4f_moments": "none"}, "notes_on_the_results": {"notes": ["As the Fermi level rises through the gap, the defect's charge goes from +1 to 0, then −2. (+1/0) lies 2.34 eV above the valence-band top and 7.66 eV below the conduction-band bottom. (0/−2) lies 5.49 eV above the valence-band top and 4.51 eV below the conduction-band bottom. It takes more than one electron at once, but there the charge −1 lies 0.08 eV higher, so near that a negative U isn't shown.", "Counting from the valence-band top, the study from r²SCAN's energies, in HSE06's gap of 7.9 eV, has (+1/0) at 1.07 eV; (0/−1) at 3.76 eV; (−1/−2) at 3.88 eV. That puts (+1/0) 6.81 eV, (0/−1) 4.12 eV and (−1/−2) 4.00 eV below HSE06's conduction-band bottom.", "At a charge of −2, it has 1 P at 1.61 Å and 1 Tb at 2.35 Å, and one O atom has moved 0.8 Å away from it. At a charge of 0, it has 1 O at 1.51 Å. At a charge of +1, with one unpaired electron and 70% of the atoms' spin on one O, it has 1 O at 1.38 Å.", "At a charge of +1, DD-RSH-CAM leaves a force of 2.7 eV/Å, net of any in the perfect cell, on an atom, so that state might gain up to some tenths of an eV by relaxing.", "The remaining notes are on the crystal's structure and ground state.", "Only estimates put some other structures of this formula higher, so one may still be lower. They rest partly on a stored DFT result in VASP's r²SCAN, shifted by a fit to the scale of our DFT code's r²SCAN, and partly on a structure that a learned potential relaxed, and DFT didn't."], "on_the_method": {"known_error": "This sort of defect wasn't checked systematically, but donors' levels deeper than 0.1 eV were 0.4 eV from measured ones on average, and anion vacancies' 0.2 eV."}}, "run_times": {"this_property": ["Our DFT code, r²SCAN DFPT permittivity and Born charges with their ground state (12 atoms, 4×4×4 k-mesh): 31 s on 4 vCPUs (AMD EPYC 9R05).", "Our DFT code, RPA@r²SCAN dielectric matrix at one q-point with its ground state (12 atoms, 4 k-points, 1,301 empty bands, 150 eV screening cutoff): 25 s on 16 vCPUs (Intel Xeon).", "Our DFT code, DD-RSH-CAM single point (12 atoms, 32 k-points): 13 s on 16 vCPUs (Intel Xeon).", "Our DFT code, DD-RSH-CAM's screened stand-in single point with band energies (12 atoms, 32 k-points, bands at 2 k-points): 25 s on 16 vCPUs (Intel Xeon).", "Our DFT code, r²SCAN single point (12 atoms, 4×4×4 k-mesh): 8 s on 4 vCPUs (Intel Xeon).", "Our DFT code, HSE06 single point with band energies (12 atoms, 32 k-points, bands at 2 k-points): 18 s on 16 vCPUs (Intel Xeon).", "Our DFT code, r²SCAN single point with band energies (12 atoms, 5×5×5 k-mesh, bands at 4 k-points): 9 s on 4 vCPUs (Intel Xeon).", "Our DFT code, r²SCAN DFPT Γ-point phonons, permittivity and Born charges with their ground state (12 atoms, 4×4×4 k-mesh): 43 s on 16 vCPUs (AMD EPYC).", "pydefect, finite-size charge corrections, 19 runs: 2 to 3 s each on 4 vCPUs (AMD EPYC), summing to 39 s.", "Its runs, timed or not, include those on the perfect crystal, and the semilocal search for the defect's structures."]}}